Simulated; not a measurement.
{"formula": "MgTiPtGa", "space_group": "F-43m", "property": "plasma frequency and Fermi velocity", "method": {"name": "r²SCAN", "program": "The DFT code and BoltzTraP2 26.3.1", "known_error": "In our tests on 28 metals, its plasma frequencies missed the measured ones by 13% in the median and were mostly too high, most of all in the magnets Fe and FeSn, at 1.7 and 2.6 times the measured."}, "notes": ["BoltzTraP2 interpolated the bands from 120 irreducible k-points. The sums over the Fermi surface are at 300 K, without spin–orbit coupling. The plasma frequency is Drude's, unscreened. All electrons are taken to have one mean free path λ, which isn't calculated. Correlations that make electrons heavier are left out."], "values": {"plasma_frequency_eV": 4.37, "rms_fermi_velocity_1e5_m_per_s": 4.86, "resistivity_times_mean_free_path_1e-16_ohm_m2": 13.3}, "structure": {"cell": {"a": 6.339}, "sites": [["Mg", "4a", 0, 0, 0], ["Ti", "4b", 0.5, 0.5, 0.5], ["Pt", "4c", 0.25, 0.25, 0.25], ["Ga", "4d", 0.75, 0.75, 0.75]], "relaxed_in": "r²SCAN", "starting_structure": "a calculated one from the Alexandria database"}, "ground_state": {"method": "r²SCAN", "program": "dft", "energy_above_hull_meV_per_atom": 106, "magnetic_order": "none"}, "notes_on_the_results": {"notes": ["On their own k-mesh, these sums have 0.49 states per eV and atom at the Fermi level."]}, "run_times": {"this_property": ["r²SCAN single point with band energies, 3 runs (4 atoms, 9×9×9 k-mesh): from 7 s (bands at 56 k-points) to 16 s (bands at 320 k-points) on 4 vCPUs (Intel Xeon), summing to 39 s.", "BoltzTraP2, band interpolation and Boltzmann transport, 2 runs (4 atoms, 3 bands): 6 s (120 irreducible k-points) and 7 s (56 irreducible k-points) on 4 vCPUs (AMD EPYC).", "Together these used 3.5 vCPU-minutes."]}}